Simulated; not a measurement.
{"material": "Ge/Si₀.₅₆₂₅Ge₀.₄₃₇₅ on Si(001)", "family": "junctions of silicon, germanium and tin", "design": {"substrate": "Si", "face": "001", "first": "Ge", "second": "Si0.5625Ge0.4375"}, "junction": "Ge/Si₀.₅₆₂₅Ge₀.₄₃₇₅ on Si(001)", "substrate": "Si", "face": "001", "method": "VASP. Each layer is strained to the substrate's lattice and relaxed in r²SCAN+rVV10. Its band edges are HSE06's, plus the shift that spin–orbit coupling gives the valence edge in r²SCAN. A superlattice of the two, relaxed in r²SCAN, lines them up. An alloy's conduction edge is the centre of its lowest unfolded valley. Its valence edge comes from the centre of its cell's three top levels, split again by the standard three-band formula, with its parents' calculated splitting under this strain and the cell's own strength of spin–orbit coupling.", "check_against_measurements": {"summary": "Against 19 measured junctions on (001), the barrier for holes missed by 0.10 eV on average, which passed narrowly. Most were measured by only one laboratory each, 17 have pure silicon as one side, and only three differ in tin, by up to 10%. The four barriers for electrons all join silicon to alloys with at most 35% germanium, so those in germanium-rich or tin alloys are unchecked, as are junctions of germanium with its tin alloys, the (110) face and the gaps.", "properties": {"barrier for holes": {"bar": "met", "least_change_taken_as_resolved": "0.2 eV"}, "barrier for electrons": {"bar": "missed, with only four measured junctions against the six needed, though those were 0.05 eV off on average", "least_change_taken_as_resolved": "0.2 eV"}}}, "limits": "The atoms are at rest and the interfaces abrupt. Each layer is taken as coherent and uniform, whether or not it could be grown so. This method's gaps are mostly too small, by up to about 0.3 eV in cubic III–V compounds, 0.5 in cubic II–VI ones and 0.9 in ZnO, so it can close a narrow gap that is really open. Against the centre of the top levels in cells of 256 atoms, in r²SCAN without spin–orbit coupling, an alloy's valence edge was mostly within 0.04 eV, but up to 0.12 too low in alloys of very unlike anions, whose highest, partly localised level lay up to 0.18 above it. The small cell also mixes the valleys, so the conduction edge can lie 0.3 eV above the cell's lowest level, and is then uncertain by about 0.1.", "definition": "A barrier is the step in energy that a carrier meets in passing from the first layer into the second, as the mean of the superlattice's two interfaces. For electrons it is the second layer's conduction edge less the first's, and for holes the first layer's valence edge less the second's.", "barriers_eV": {"HSE06": {"electrons": -0.244, "holes": 0.562}, "HSE06 with spin–orbit coupling": {"electrons": -0.244, "holes": 0.606}}, "alignment_as_calculated": "of type II, with electrons in the second layer and holes in the first, whose edges lie 0.21 eV apart", "first_layer": {"material": "Ge", "cell": "four atoms", "unstrained_a_by_Vegards_law_A": 5.65, "mean_strain_in_plane_percent": -3.86, "strain_along_growth_axis_percent": 2.84, "mean_tensile_stress_in_plane_GPa": -6.5, "mean_bond_lengths_A": {"Ge–Ge": 2.408}, "band_gap_eV": {"HSE06": 0.553, "HSE06 with spin–orbit coupling": 0.455}, "HSE06_valleys_above_conduction_edge_eV": {"Δ": [-0.0, -0.0, 0.68], "L": [0.13, 0.13, 0.13, 0.13], "X": [0.23, 0.23, 0.83], "Γ": [0.62]}, "r2SCAN_splitting_of_top_two_valence_bands_eV": 0.162, "structure_before_relaxing": {"cell_A": [[3.841, 0.0, 0.0], [0.0, 3.841, 0.0], [0.0, 0.0, 5.863]], "symbols": ["Ge", "Ge", "Ge", "Ge"], "positions_A": [[0.0, 0.0, 0.733], [1.92, 0.0, 2.199], [1.92, 1.92, 3.664], [0.0, 1.92, 5.13]]}, "structure_after_relaxing": {"cell_A": [[3.841, 0.0, 0.0], [0.0, 3.841, 0.0], [0.0, 0.0, 5.81]], "symbols": ["Ge", "Ge", "Ge", "Ge"], "positions_A": [[0.0, -0.0, 0.726], [1.92, 0.0, 2.179], [1.92, 1.92, 3.632], [-0.0, 1.92, 5.084]]}}, "second_layer": {"material": "Si0.5625Ge0.4375", "cell": "one special quasirandom structure of 32 atoms", "unstrained_a_by_Vegards_law_A": 5.527, "mean_strain_in_plane_percent": -1.72, "strain_along_growth_axis_percent": 0.99, "mean_tensile_stress_in_plane_GPa": -2.8, "mean_bond_lengths_A": {"Ge–Ge": 2.419, "Si–Ge": 2.378, "Si–Si": 2.341}, "band_gap_eV": {"HSE06": 0.871, "HSE06 with spin–orbit coupling": 0.816}, "HSE06_valleys_above_conduction_edge_eV": {"Δ": [0.0, 0.0, 0.23], "X": [0.14, 0.14, 0.33], "L": [0.69, 0.68, 0.69, 0.67], "Γ": [1.98]}, "splitting_of_top_two_valence_bands_from_its_parents_under_this_strain_eV": 0.082, "small_cells_own_highest_level_above_the_valence_edge_eV": 0.005, "structure_before_relaxing": {"cell_A": [[7.682, 0.0, 0.0], [0.0, 7.682, 0.0], [0.0, 0.0, 11.236]], "symbols": ["Si", "Si", "Ge", "Si", "Si", "Si", "Ge", "Si", "Ge", "Si", "Si", "Si", "Ge", "Ge", "Si", "Ge", "Si", "Si", "Si", "Si", "Si", "Ge", "Si", "Ge", "Ge", "Ge", "Si", "Ge", "Ge", "Ge", "Si", "Ge"], "positions_A": [[0.0, 0.0, 0.702], [1.92, 0.0, 2.107], [1.92, 1.92, 3.511], [0.0, 1.92, 4.916], [0.0, 0.0, 6.32], [1.92, 0.0, 7.724], [1.92, 1.92, 9.129], [0.0, 1.92, 10.533], [0.0, 3.841, 0.702], [1.92, 3.841, 2.107], [1.92, 5.762, 3.511], [0.0, 5.762, 4.916], [0.0, 3.841, 6.32], [1.92, 3.841, 7.724], [1.92, 5.762, 9.129], [0.0, 5.762, 10.533], [3.841, 0.0, 0.702], [5.762, 0.0, 2.107], [5.762, 1.92, 3.511], [3.841, 1.92, 4.916], [3.841, 0.0, 6.32], [5.762, 0.0, 7.724], [5.762, 1.92, 9.129], [3.841, 1.92, 10.533], [3.841, 3.841, 0.702], [5.762, 3.841, 2.107], [5.762, 5.762, 3.511], [3.841, 5.762, 4.916], [3.841, 3.841, 6.32], [5.762, 3.841, 7.724], [5.762, 5.762, 9.129], [3.841, 5.762, 10.533]]}, "structure_after_relaxing": {"cell_A": [[7.682, 0.0, 0.0], [0.0, 7.682, 0.0], [0.0, 0.0, 11.164]], "symbols": ["Si", "Si", "Ge", "Si", "Si", "Si", "Ge", "Si", "Ge", "Si", "Si", "Si", "Ge", "Ge", "Si", "Ge", "Si", "Si", "Si", "Si", "Si", "Ge", "Si", "Ge", "Ge", "Ge", "Si", "Ge", "Ge", "Ge", "Si", "Ge"], "positions_A": [[-0.007, 0.02, 0.723], [1.913, -0.016, 2.072], [1.921, 1.907, 3.488], [-0.015, 1.884, 4.88], [0.021, -0.007, 6.254], [1.914, -0.018, 7.632], [1.891, 1.875, 9.071], [-0.018, 1.884, 10.483], [0.02, 3.821, 0.695], [1.911, 3.859, 2.122], [1.892, 5.777, 3.461], [0.003, 5.798, 4.853], [-0.008, 3.847, 6.226], [1.913, 3.858, 7.686], [1.92, 5.804, 9.044], [0.003, 5.801, 10.453], [3.847, -0.008, 0.749], [5.768, 0.002, 2.098], [5.763, 1.876, 3.516], [3.857, 1.884, 4.88], [3.821, 0.02, 6.28], [5.769, 0.003, 7.658], [5.789, 1.903, 9.097], [3.859, 1.884, 10.485], [3.82, 3.85, 0.724], [5.769, 3.838, 2.155], [5.789, 5.804, 3.49], [3.838, 5.799, 4.852], [3.85, 3.819, 6.254], [5.771, 3.837, 7.715], [5.762, 5.778, 9.069], [3.838, 5.801, 10.454]]}}, "superlattice_before_relaxing": {"cell_A": [[7.682, 0.0, 0.0], [0.0, 7.682, 0.0], [0.0, 0.0, 34.177]], "symbols": ["Ge", "Ge", "Ge", "Ge", "Ge", "Ge", "Ge", "Ge", "Ge", "Ge", "Ge", "Ge", "Ge", "Ge", "Ge", "Ge", "Ge", "Ge", "Ge", "Ge", "Ge", "Ge", "Ge", "Ge", "Ge", "Ge", "Ge", "Ge", "Ge", "Ge", "Ge", "Ge", "Ge", "Ge", "Ge", "Ge", "Ge", "Ge", "Ge", "Ge", "Ge", "Ge", "Ge", "Ge", "Ge", "Ge", "Ge", "Ge", "Si", "Si", "Ge", "Si", "Si", "Si", "Ge", "Si", "Ge", "Si", "Si", "Si", "Ge", "Ge", "Si", "Ge", "Si", "Si", "Si", "Si", "Si", "Ge", "Si", "Ge", "Ge", "Ge", "Si", "Ge", "Ge", "Ge", "Si", "Ge", "Si", "Si", "Ge", "Si", "Ge", "Si", "Si", "Si", "Si", "Si", "Si", "Si", "Ge", "Ge", "Si", "Ge"], "positions_A": [[0.0, 0.0, 0.726], [1.92, 0.0, 2.179], [1.92, 1.92, 3.632], [0.0, 1.92, 5.084], [0.0, 0.0, 6.537], [1.92, 0.0, 7.989], [1.92, 1.92, 9.442], [0.0, 1.92, 10.895], [0.0, 0.0, 12.347], [1.92, 0.0, 13.8], [1.92, 1.92, 15.252], [0.0, 1.92, 16.705], [0.0, 3.841, 0.726], [1.92, 3.841, 2.179], [1.92, 5.762, 3.632], [0.0, 5.762, 5.084], [0.0, 3.841, 6.537], [1.92, 3.841, 7.989], [1.92, 5.762, 9.442], [0.0, 5.762, 10.895], [0.0, 3.841, 12.347], [1.92, 3.841, 13.8], [1.92, 5.762, 15.252], [0.0, 5.762, 16.705], [3.841, 0.0, 0.726], [5.762, 0.0, 2.179], [5.762, 1.92, 3.632], [3.841, 1.92, 5.084], [3.841, 0.0, 6.537], [5.762, 0.0, 7.989], [5.762, 1.92, 9.442], [3.841, 1.92, 10.895], [3.841, 0.0, 12.347], [5.762, 0.0, 13.8], [5.762, 1.92, 15.252], [3.841, 1.92, 16.705], [3.841, 3.841, 0.726], [5.762, 3.841, 2.179], [5.762, 5.762, 3.632], [3.841, 5.762, 5.084], [3.841, 3.841, 6.537], [5.762, 3.841, 7.989], [5.762, 5.762, 9.442], [3.841, 5.762, 10.895], [3.841, 3.841, 12.347], [5.762, 3.841, 13.8], [5.762, 5.762, 15.252], [3.841, 5.762, 16.705], [7.675, 0.02, 18.154], [1.913, 7.666, 19.503], [1.921, 1.907, 20.919], [7.667, 1.884, 22.311], [0.021, 7.675, 23.686], [1.914, 7.664, 25.063], [1.891, 1.875, 26.503], [7.664, 1.884, 27.915], [0.02, 3.821, 18.126], [1.911, 3.859, 19.553], [1.892, 5.777, 20.893], [0.003, 5.798, 22.285], [7.674, 3.847, 23.657], [1.913, 3.858, 25.117], [1.92, 5.804, 26.475], [0.003, 5.801, 27.885], [3.847, 7.674, 18.18], [5.768, 0.002, 19.53], [5.763, 1.876, 20.947], [3.857, 1.884, 22.311], [3.821, 0.02, 23.711], [5.769, 0.003, 25.089], [5.789, 1.903, 26.528], [3.859, 1.884, 27.916], [3.82, 3.85, 18.155], [5.769, 3.838, 19.586], [5.789, 5.804, 20.921], [3.838, 5.799, 22.283], [3.85, 3.819, 23.686], [5.771, 3.837, 25.146], [5.762, 5.778, 26.501], [3.838, 5.801, 27.885], [7.675, 0.02, 29.318], [1.913, 7.666, 30.667], [1.921, 1.907, 32.083], [7.667, 1.884, 33.474], [0.02, 3.821, 29.29], [1.911, 3.859, 30.717], [1.892, 5.777, 32.056], [0.003, 5.798, 33.448], [3.847, 7.674, 29.343], [5.768, 0.002, 30.693], [5.763, 1.876, 32.111], [3.857, 1.884, 33.475], [3.82, 3.85, 29.319], [5.769, 3.838, 30.749], [5.789, 5.804, 32.084], [3.838, 5.799, 33.447]]}, "superlattice_after_relaxing": {"cell_A": [[7.682, 0.0, 0.0], [0.0, 7.682, 0.0], [0.0, 0.0, 34.177]], "symbols": ["Ge", "Ge", "Ge", "Ge", "Ge", "Ge", "Ge", "Ge", "Ge", "Ge", "Ge", "Ge", "Ge", "Ge", "Ge", "Ge", "Ge", "Ge", "Ge", "Ge", "Ge", "Ge", "Ge", "Ge", "Ge", "Ge", "Ge", "Ge", "Ge", "Ge", "Ge", "Ge", "Ge", "Ge", "Ge", "Ge", "Ge", "Ge", "Ge", "Ge", "Ge", "Ge", "Ge", "Ge", "Ge", "Ge", "Ge", "Ge", "Si", "Si", "Ge", "Si", "Si", "Si", "Ge", "Si", "Ge", "Si", "Si", "Si", "Ge", "Ge", "Si", "Ge", "Si", "Si", "Si", "Si", "Si", "Ge", "Si", "Ge", "Ge", "Ge", "Si", "Ge", "Ge", "Ge", "Si", "Ge", "Si", "Si", "Ge", "Si", "Ge", "Si", "Si", "Si", "Si", "Si", "Si", "Si", "Ge", "Ge", "Si", "Ge"], "positions_A": [[0.003, -0.003, 0.704], [1.916, 0.004, 2.171], [1.917, 1.926, 3.619], [-0.0, 1.921, 5.077], [0.001, -0.001, 6.531], [1.921, -0.0, 7.987], [1.921, 1.921, 9.442], [0.0, 1.922, 10.898], [-0.001, -0.0, 12.349], [1.922, -0.002, 13.8], [1.925, 1.908, 15.263], [0.003, 1.889, 16.717], [-0.004, 3.844, 0.685], [1.916, 3.838, 2.15], [1.92, 5.757, 3.614], [0.001, 5.761, 5.074], [0.0, 3.842, 6.531], [1.921, 3.84, 7.986], [1.921, 5.76, 9.442], [-0.0, 5.759, 10.898], [0.001, 3.84, 12.359], [1.922, 3.841, 13.82], [1.921, 5.773, 15.267], [-0.002, 5.789, 16.722], [3.838, 0.022, 0.723], [5.766, -0.002, 2.168], [5.765, 1.924, 3.616], [3.842, 1.921, 5.072], [3.841, -0.0, 6.529], [5.761, -0.001, 7.986], [5.762, 1.921, 9.441], [3.841, 1.922, 10.897], [3.842, -0.0, 12.348], [5.761, -0.0, 13.805], [5.758, 1.913, 15.269], [3.838, 1.892, 16.73], [3.845, 3.824, 0.702], [5.766, 3.844, 2.157], [5.763, 5.759, 3.619], [3.84, 5.761, 5.072], [3.841, 3.841, 6.529], [5.761, 3.841, 7.986], [5.762, 5.76, 9.442], [3.842, 5.759, 10.898], [3.841, 3.84, 12.358], [5.761, 3.84, 13.817], [5.762, 5.768, 15.265], [3.844, 5.79, 16.722], [7.679, 0.002, 18.149], [1.917, 7.663, 19.493], [1.921, 1.902, 20.915], [7.667, 1.882, 22.308], [0.02, 7.675, 23.683], [1.913, 7.664, 25.062], [1.889, 1.872, 26.505], [7.663, 1.882, 27.92], [0.02, 3.838, 18.144], [1.916, 3.861, 19.558], [1.895, 5.781, 20.892], [0.002, 5.799, 22.279], [7.673, 3.847, 23.654], [1.912, 3.858, 25.117], [1.92, 5.806, 26.476], [0.003, 5.805, 27.888], [3.845, 7.678, 18.159], [5.765, 0.005, 19.514], [5.762, 1.869, 20.946], [3.857, 1.882, 22.309], [3.821, 0.021, 23.712], [5.769, 0.004, 25.09], [5.789, 1.902, 26.532], [3.859, 1.881, 27.922], [3.822, 3.845, 18.154], [5.766, 3.834, 19.592], [5.787, 5.81, 20.915], [3.839, 5.801, 22.283], [3.85, 3.818, 23.684], [5.771, 3.837, 25.149], [5.762, 5.78, 26.504], [3.837, 5.805, 27.889], [7.674, 0.021, 29.329], [1.911, 7.668, 30.681], [1.92, 1.914, 32.096], [7.662, 1.911, 33.481], [0.021, 3.822, 29.291], [1.91, 3.859, 30.72], [1.887, 5.772, 32.064], [0.006, 5.773, 33.46], [3.847, 7.674, 29.356], [5.769, 0.003, 30.711], [5.763, 1.888, 32.118], [3.861, 1.913, 33.48], [3.818, 3.852, 29.321], [5.77, 3.839, 30.747], [5.794, 5.794, 32.095], [3.835, 5.772, 33.445]]}, "run_times": ["r²SCAN+rVV10 relaxation of a strained layer in VASP, 2 runs (4 to 32 atoms): 154 to 798 s each on 16 vCPUs (AMD EPYC, Intel Xeon).", "r²SCAN and HSE06 levels of a strained layer in VASP, 2 runs (4 to 32 atoms): 197 to 1,231 s each on 16 vCPUs (AMD EPYC).", "r²SCAN levels of a strained layer, without and with spin–orbit coupling, in VASP, 2 runs (4 to 32 atoms): 65 to 1,069 s each on 16 vCPUs (AMD EPYC, Intel Xeon).", "r²SCAN relaxation of the superlattice in VASP (96 atoms): 881 s on 60 vCPUs (AMD EPYC)."]}